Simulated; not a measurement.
{"formula": "CsRb2Ag3P2", "space_group": "R-3m", "property": "refractive index and optical absorption", "method": {"name": "r²SCAN+rVV10 by independent particles, moved to HSE06's gap, without excitons, local fields, phonons or spin–orbit coupling", "program": "dft", "known_error": "In our tests on 54 crystals with direct gaps over 1.2 eV, it missed the refractive index measured below the gap by 3% on average, while Abbe numbers were about a quarter too high, and absorption near the edge was often only half the measured."}, "notes": ["The onsets share the error of HSE06's gap. In our tests on 80 compounds of Cu or Ag, HSE06 missed the measured gap by 0.35 eV on average, and was usually too narrow.", "Coordinates of k are in the reciprocal axes of the conventional cell.", "The remaining notes are on the crystal's structure and ground state.", "The gap in r²SCAN+rVV10 is typically 20 to 30% too narrow, by our tests."], "caution": "Some of these results are doubtful; see the notes after them.", "values": {"refractive_index_at_long_wavelengths": 2.62, "electronic_permittivity": 6.88, "refractive_index_at_589_nm": 3.22, "refractive_index_at_589_nm_by_polarisation": {"across c": 3.34, "along c": 2.99}, "birefringence_at_long_wavelengths": 0.088, "birefringence_at_589_nm": 0.353, "abbe_number": null, "onset_of_direct_absorption_at_1_per_μm_eV": 1.95, "onset_above_band_gap_eV": 0.03, "onset_of_direct_absorption_at_10_per_μm_eV": 2.45, "direct_absorption_at_589_nm_per_μm": 3.0, "efficiency_of_an_ideal_solar_cell_0.5_μm_thick_by_direct_absorption_percent": 23.2}, "structure": {"cell": {"a": 6.092, "c": 21.29}, "sites": [["Cs", "3a", 0, 0, 0], ["Rb", "6c", 0, 0, 0.4073], ["Ag", "9d", 0.5, 0, 0.5], ["P", "6c", 0, 0, 0.2467]], "relaxed_in": "r²SCAN+rVV10", "starting_structure": "a calculated one, made by putting other elements into a structure from the Materials Project or the Crystallography Open Database and relaxing it with the learned potential PET-OMat"}, "ground_state": {"method": "r²SCAN+rVV10", "program": "dft", "energy_above_hull_meV_per_atom": 0, "magnetic_order": "none"}, "notes_on_the_results": {"notes": ["Every transition is moved up by 0.41 eV, which makes the least direct gap 1.92 eV, as in HSE06. That is also its band gap.", "The transition across r²SCAN+rVV10's least direct gap, at the zone-boundary point k = (0, 0, 1.5), is allowed: its Kane energy 2|p|²/m is 2.92 eV, as a mean over polarisations (4.4 across c and 0.00 along c). That is summed over the 2 transitions within about 0.03 eV of the lowest.", "Some polarisation reaches 1 per μm at 1.94 eV, and at 2.18 eV all of them do, a spread of 0.24 eV. By axis, it is first reached at 1.94 eV across c and 2.18 eV along c.", "Up to 9 eV, the mean ε₂, smoothed by 0.1 eV, has peaks of 9.4 at 3.2 eV, 10 at 4.2 eV and 3.3 at 6.7 eV.", "Light of 589 nm lies above the direct gap, so the index there is the real part of a complex one, which we haven't tested and which can change fast with the wavelength. The mean index rises by 0.5765 from 656 to 486 nm, for an Abbe number of 3.9, which doesn't count, since the crystal absorbs at or near those wavelengths.", "Sunlight (AM1.5G) offers 16.4 mA/cm² above the band gap of 1.92 eV, of which a film 500 nm thick on a mirror, with no reflection at its front, absorbs 15.5. With only the radiative loss of a perfect absorber with that gap, a film's efficiency would be 23.2%."]}, "run_times": {"this_property": ["HSE06 single point with band energies (8 atoms, 50 k-points, bands at 4 k-points): 22 s on 16 vCPUs (Intel Xeon).", "r²SCAN+rVV10 single point with independent-particle optics (8 atoms, 108 k-points, 88 bands, k·p interpolation between the k-points): 31 s on 4 vCPUs (Intel Xeon).", "r²SCAN+rVV10 single point with independent-particle optics (8 atoms, 108 k-points, 1 k-point for the optics, 16 empty bands): 16 s on 4 vCPUs (Intel Xeon).", "Together these used 9.0 vCPU-minutes."]}}